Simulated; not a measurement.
{"formula": "EuF2", "space_group": "Fm-3m", "property": "the optical frequencies, with the atoms that move in each", "method": {"name": "lattice dynamics at Γ, starting from the crystal as relaxed in RPBE", "program": "our DFT code", "run_in": "RPBE", "as_run": ["Our DFT code calculated the vibrations at Γ by perturbation theory in RPBE, for the relaxed crystal, in its magnetic order."], "in_general": "The harmonic frequencies at the zone centre of the primitive cell are calculated in the ground state's own method and magnetic order, for a metal or an insulator. They leave out the longitudinal shift, anharmonicity and the rest of the zone, so they can't show that a crystal is stable. Against 15 or more crystals' measurements, r²SCAN's and HSE06's highest frequency was typically 2 or 3% off, more if soft. Our DFT code gives the force constants, or VASP the forces on displaced atoms, from which our own scripts take them. The scripts impose the crystal's symmetry and the acoustic sum rule, and find the modes.", "caveats": ["The ground state's runs didn't search the filling of the open d or f shell, so a state of lower energy, perhaps with a gap, may have been missed."]}, "notes": ["Our DFT code calculated the vibrations at Γ by perturbation theory in RPBE, for the relaxed crystal, in its magnetic order."], "structure": {"cell": {"a": 5.996}, "sites": [["Eu", "4a", 0, 0, 0], ["F", "8c", 0.25, 0.25, 0.25]], "relaxed_in": "RPBE", "starting_structure": "a measured one from the Crystallography Open Database"}, "values": {"lowest_optical_vibration_at_Γ_in_cm⁻¹": 137, "highest_vibration_at_Γ_without_the_longitudinal_shift_in_cm⁻¹": 250}, "notes_on_the_results": {"notes": ["Optical vibrations at Γ in cm⁻¹, each with the element that has the largest share of its kinetic energy: 137 (×3, 80% F), 250 (×3, 100% F). In a polar crystal these are the transverse frequencies.", "Each element's frequency in cm⁻¹, if one of its atoms moved in every primitive cell, all in step, with the other atoms held, as a root mean square over sites and directions: Eu 61 and F 197. The root mean square of all the frequencies at Γ, with the three acoustic ones as zero, is 165 cm⁻¹."]}, "run_times": {"this_calculation": ["Our DFT code, RPBE DFPT Γ-point phonons with their ground state (3 atoms, 16×16×16 k-mesh, spin-polarised): 54 s on 16 vCPUs (Intel Xeon)."]}}